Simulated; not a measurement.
{"formula": "RbF", "space_group": "Fm-3m", "property": "the optical frequencies, with the atoms that move in each", "method": {"name": "lattice dynamics at Γ, starting from the crystal as relaxed in optB88-vdW", "program": "VASP 6.6.1", "run_in": "optB88-vdW", "as_run": ["VASP calculated the vibrations at Γ from displacements in optB88-vdW, for the relaxed crystal."], "in_general": "The harmonic frequencies at the zone centre of the primitive cell are calculated in the ground state's own method and magnetic order, for a metal or an insulator. They leave out the longitudinal shift, anharmonicity and the rest of the zone, so they can't show that a crystal is stable. Against 15 or more crystals' measurements, r²SCAN's and HSE06's highest frequency was typically 2 or 3% off, more if soft. Our DFT code gives the force constants, or VASP the forces on displaced atoms, from which our own scripts take them. The scripts impose the crystal's symmetry and the acoustic sum rule, and find the modes."}, "notes": ["VASP calculated the vibrations at Γ from displacements in optB88-vdW, for the relaxed crystal."], "values": {"lowest_optical_vibration_at_Γ_in_cm⁻¹": 162, "highest_vibration_at_Γ_without_the_longitudinal_shift_in_cm⁻¹": 162}, "structure": {"cell": {"a": 5.635}, "sites": [["Rb", "4a", 0, 0, 0], ["F", "4b", 0.5, 0.5, 0.5]], "relaxed_in": "optB88-vdW", "starting_structure": "a measured one from the Crystallography Open Database"}, "notes_on_the_results": {"notes": ["Optical vibrations at Γ in cm⁻¹: 162 (×3). Its kinetic energy is 82% F and 18% Rb. In a polar crystal these are the transverse frequencies.", "Each element's frequency in cm⁻¹, if one of its atoms moved in every primitive cell, all in step, with the other atoms held, as a root mean square over sites and directions: Rb 69 and F 147. That leaves out the forces between an atom and its own copies, the nearest 4.0 Å away, so an atom that moved alone could be far faster. The root mean square of all the frequencies at Γ, with the three acoustic ones as zero, is 115 cm⁻¹."]}, "run_times": {"this_calculation": ["VASP, optB88-vdW forces in one displaced cell for Γ phonons, 2 runs (2 atoms, 6×6×6 k-mesh): 17 to 20 s each on 16 vCPUs."]}}